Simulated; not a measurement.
{"formula": "Au6Zn8Sn", "space_group": "R-3", "property": "Mössbauer parameters", "of": {"nucleus": "197Au"}, "method": {"name": "r²SCAN", "program": "dft", "known_error": "Those of linear gold(I) were 11 to 38% too small, and those of square-planar gold(III) up to 1.9 mm/s off, most of all where the measured one is near zero."}, "notes": ["Spin–orbit coupling is left out, which can move the gradients at and beside Au and Sn. In our tests it moved some heavy elements' by next to nothing, and Bi's in Bi₂Se₃ by over half.", "The line was fitted to shifts from −1.47 to +2.45 mm/s, so one outside that range may be further off."], "structure": {"cell": {"a": 7.568, "c": 16.211}, "sites": [["Au", "18f", 0.0003, 0.3476, 0.9418], ["Zn", "6c", 0, 0, 0.3338], ["Zn", "18f", 0.0019, 0.6704, 0.8815], ["Sn", "3a", 0, 0, 0]], "relaxed_in": "r²SCAN", "starting_structure": "a calculated one from the Alexandria database"}, "values": {"sites": {"Au": {"isomer_shift_mm_per_s": null, "quadrupole_splitting_mm_per_s": -1.14, "Vzz_1e21_V_per_m2": -10.2, "asymmetry": 0.59, "Vzz_axis": "at 37° to its shortest bond (to Zn)"}}}, "ground_state": {"method": "r²SCAN", "program": "dft", "energy_above_hull_meV_per_atom": 28, "magnetic_order": "none"}, "notes_on_the_results": {"notes": ["The parameters are for atoms at rest. Velocities are for the γ ray of 77.3 keV. The splitting has the sign of eQVzz, for the ground level's tabulated quadrupole moment Q of +547 mb (Stone, IAEA, INDC(NDS)-0833, 2021).", "At Au the isomer shift comes out as +3.65 mm/s.", "By Löwdin's projections in the DFT code, Au's d orbitals hold 9.76 electrons, and dxy + dx²−y² − (dxz + dyz)/2 − dz² is 0.00, with z along the axis of Vzz. These counts move charge from anions to cations, so they compare only between sites with like neighbours, and to about 0.03 electron. A positive imbalance makes Vzz more positive, but uneven p orbitals, which aren't counted, often outweigh it.", "The isomer shift is against a source in Pt, from the density at the nucleus by a straight line that is fitted to the measured shifts of 12 sites. It misses those by nearly a fifth of their range, so the shift isn't given as a value."]}, "run_times": {"this_property": ["r²SCAN single point with electric field gradients (15 atoms, 9×9×9 k-mesh): 4.3 min on 4 vCPUs (Intel Xeon).", "r²SCAN single point with electric field gradients on a coarser k-mesh as a check (15 atoms, 324 k-points): 47 s on 4 vCPUs (Intel Xeon).", "r²SCAN single point (15 atoms, 324 k-points): 25 s on 16 vCPUs (Intel Xeon).", "Together these used 27 vCPU-minutes."]}}